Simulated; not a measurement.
{"material": "SrGeO₃/SrTiO₃ on SrTiO₃(001)", "family": "junctions of perovskite oxides", "design": {"substrate": "SrTiO3", "face": "001", "first": "SrGeO3", "second": "SrTiO3"}, "junction": "SrGeO₃/SrTiO₃ on SrTiO₃(001)", "structure": "perovskite", "substrate": "SrTiO₃", "face": "(001)", "method": {"program": "dft", "version": "0.2.0 for most permittivities and relaxations of superlattices", "settings": "PAW at 520 eV. Each layer is relaxed in r²SCAN as a strained bulk crystal. Its band edges are those of a dielectric-dependent hybrid, which is PBE0 with its share of exact exchange set once to the inverse of the layer's electronic permittivity in r²SCAN. r²SCAN adds the shifts from a finer k-mesh and from spin–orbit coupling. The potentials at the atoms of an r²SCAN superlattice line up the two layers, whose middles are held while the interfaces relax, and the barriers are the mean of its two interfaces'."}, "check_against_measurements": {"summary": "The barrier for holes was compared with five measured junctions (Schafranek et al., 2011; Treske et al., 2015; Baniecki et al., 2017; Kim et al., 2019; Hoffmann et al., 2026), which are too few for a verdict. Two of the five are photoemission values that their authors think 0.3 and 0.4 eV too small, and two more junctions were left out since laboratories disagree. Its mean error was 0.58 eV in a value, more than the measured values' mean size of 0.34 eV, and 0.43 eV in a change between two junctions, which beats predicting no change (0.73 eV) only through one of the five. Two barriers calculated as 1.1 eV were measured as 0.16 and 0.30 eV, and one calculated as −0.54 eV as 0.15 eV. HSE06, which hadn't been chosen beforehand, did better on the same five, with 0.37 eV in a value and 0.16 eV in a change. The barrier for electrons did worse than predicting no change, with a mean error of 1.2 eV on six junctions, whose values were derived from valence offsets and gaps, or from tunnelling fits that their authors call underestimates (Kim et al., 2017 and 2019; Cho et al., 2021). Alloys and the gaps are unchecked.", "properties": {"barrier for holes": {"bar": "missed, with too few cases, an error in a change of 0.43 eV, against a bar of 0.35 and 0.73 for predicting no change, and an error in a value of 0.58 eV, against a bar of 0.17", "least_change_taken_as_resolved": "0.75 eV"}}, "failed": {"barrier for electrons": "an error in a change of 0.83 eV, against a bar of 0.13 and 0.27 for predicting no change"}}, "warnings": "An alloy is one small ordered cell, the interfaces are undoped, and the atoms don't vibrate. Whether a layer could be grown, or would relax its strain, separate or take another structure, is untested. Each bulk layer keeps a centre of inversion, so a ferroelectric is calculated unpolarised. The superlattice's free planes can polarise. In five junctions with a titanate, barring their moves in the plane changed the r²SCAN line-up by up to 0.05 eV. Relaxed in the DFT code's r²SCAN, eleven alloys' lattice constants lay from 0.1% below to 0.8% above the interpolated ones, so an alloy's strains can be out by that much. Two B cations in equal amounts are in rock-salt order, whose gap may be far from a random alloy's. The layers share an AO plane at one interface and a BO₂ plane at the other, and the barriers are the mean of the two. Those planes leave no charge even where the cations' valences differ, so any electron gas is left out.", "definitions": "The barrier for electrons is the second layer's conduction edge less the first's, and that for holes is the first's valence edge less the second's. Of the four methods, the last is the result, and the only one that the check against measurements speaks of. The substrate only sets the lattice in the plane. Strain is positive under tension, against a lattice that in an alloy is interpolated linearly between calculated ones.", "barriers_from_the_first_layer_into_the_second_eV": {"r²SCAN": {"electrons": 1.197, "holes": 0.231}, "HSE06": {"electrons": 1.503, "holes": 0.079}, "dielectric-dependent hybrid": {"electrons": 1.394, "holes": -0.142}, "that hybrid with spin–orbit coupling": {"electrons": 1.383, "holes": -0.143}}, "calculated_alignment": "staggered (type II)", "layers": [{"material": "SrGeO₃", "is_an_ordered_model_of_an_alloy": false, "strains_along_the_cell_vectors_in_the_plane_percent": [2.71, 2.71], "principal_strains_in_the_plane_percent": [2.71, 2.71], "strain_along_the_growth_percent": -1.91, "mean_bonds_A": {"Ge–O": 1.927}, "mean_B_O_B_angles_degrees": {"in the plane": 174.7, "across the plane": 171.5}, "electronic_permittivity_r2scan": 4.57, "share_of_exact_exchange": 0.219, "orbitals_of_the_edges_r2scan": {"valence": {"O 2p": 0.999}, "conduction": {"O 2s": 0.176, "O 2p": 0.274, "Ge 4s": 0.545}}, "gap_eV": {"r²SCAN": 0.878, "HSE06": 1.802, "dielectric-dependent hybrid": 2.205, "that hybrid with spin–orbit coupling": 2.206}, "structure_before_relaxing_A": {"symbols": ["O", "O", "O", "O", "O", "O", "O", "O", "O", "O", "O", "O", "Ge", "Ge", "Ge", "Ge", "Sr", "Sr", "Sr", "Sr"], "cell": [[5.524, 0.0, 0.0], [0.0, 5.524, 0.0], [0.0, 0.0, 7.484738]], "positions": [[1.2429, 1.5191, -0.18711], [4.0049, 1.2429, 0.18711], [1.5191, 4.2811, -0.18711], [4.2811, 4.0049, 0.18711], [0.276213, 0.0, 1.871184], [2.485787, 2.762, 1.871184], [1.2429, 1.5191, 3.929479], [4.0049, 1.2429, 3.555259], [1.5191, 4.2811, 3.929479], [4.2811, 4.0049, 3.555259], [-0.276213, 0.0, 5.613553], [3.038213, 2.762, 5.613553], [0.0, 0.0, 0.0], [2.762, 2.762, 0.0], [0.0, 0.0, 3.742369], [2.762, 2.762, 3.742369], [2.762, 0.0, 1.871184], [0.0, 2.762, 1.871184], [2.762, 0.0, 5.613553], [0.0, 2.762, 5.613553]]}, "structure_after_relaxing_A": {"symbols": ["O", "O", "O", "O", "O", "O", "O", "O", "O", "O", "O", "O", "Ge", "Ge", "Ge", "Ge", "Sr", "Sr", "Sr", "Sr"], "cell": [[5.524, 0.0, 0.0], [0.0, 5.524, 0.0], [0.0, 0.0, 7.460785]], "positions": [[1.381008, 1.380993, 7.370577], [4.143008, 1.381007, 0.090207], [1.380992, 4.142993, 7.370577], [4.142992, 4.143007, 0.090207], [0.1378, -4e-06, 1.865196], [2.6242, 2.761996, 1.865196], [1.381008, 1.380993, 3.8206], [4.143008, 1.381007, 3.640185], [1.380992, 4.142993, 3.8206], [4.142992, 4.143007, 3.640185], [5.3862, 4e-06, 5.595589], [2.8998, 2.762004, 5.595589], [0.0, -0.0, -0.0], [2.762, 2.762, -0.0], [0.0, -0.0, 3.730392], [2.762, 2.762, 3.730392], [2.754228, 5e-06, 1.865196], [0.007772, 2.762005, 1.865196], [2.769772, -5e-06, 5.595589], [-0.007772, 2.761995, 5.595589]]}}, {"material": "SrTiO₃", "is_an_ordered_model_of_an_alloy": false, "strains_along_the_cell_vectors_in_the_plane_percent": [0.0, 0.0], "principal_strains_in_the_plane_percent": [0.0, 0.0], "strain_along_the_growth_percent": -0.07, "mean_bonds_A": {"Ti–O": 1.955}, "mean_B_O_B_angles_degrees": {"in the plane": 174.8, "across the plane": 172.7}, "electronic_permittivity_r2scan": 5.65, "share_of_exact_exchange": 0.177, "orbitals_of_the_edges_r2scan": {"valence": {"O 2p": 0.995, "Ti 3d": 0.005}, "conduction": {"Ti 3d": 1.0}}, "gap_eV": {"r²SCAN": 2.306, "HSE06": 3.384, "dielectric-dependent hybrid": 3.457, "that hybrid with spin–orbit coupling": 3.447}, "structure_before_relaxing_A": {"symbols": ["O", "O", "O", "O", "O", "O", "O", "O", "O", "O", "O", "O", "Ti", "Ti", "Ti", "Ti", "Sr", "Sr", "Sr", "Sr"], "cell": [[5.524, 0.0, 0.0], [0.0, 5.524, 0.0], [0.0, 0.0, 7.812]], "positions": [[1.2429, 1.5191, -0.195303], [4.0049, 1.2429, 0.195303], [1.5191, 4.2811, -0.195303], [4.2811, 4.0049, 0.195303], [0.276196, 0.0, 1.953], [2.485804, 2.762, 1.953], [1.2429, 1.5191, 4.101303], [4.0049, 1.2429, 3.710697], [1.5191, 4.2811, 4.101303], [4.2811, 4.0049, 3.710697], [-0.276196, 0.0, 5.859], [3.038196, 2.762, 5.859], [0.0, 0.0, 0.0], [2.762, 2.762, 0.0], [0.0, 0.0, 3.906], [2.762, 2.762, 3.906], [2.762, 0.0, 1.953], [0.0, 2.762, 1.953], [2.762, 0.0, 5.859], [0.0, 2.762, 5.859]]}, "structure_after_relaxing_A": {"symbols": ["O", "O", "O", "O", "O", "O", "O", "O", "O", "O", "O", "O", "Ti", "Ti", "Ti", "Ti", "Sr", "Sr", "Sr", "Sr"], "cell": [[5.524, 0.0, 0.0], [0.0, 5.524, 0.0], [0.0, 0.0, 7.806598]], "positions": [[1.380011, 1.382032, 7.718395], [4.142011, 1.379968, 0.088204], [1.381989, 4.144032, 7.718395], [4.143989, 4.141968, 0.088204], [0.123908, 0.000296, 1.95165], [2.638092, 2.762296, 1.95165], [1.380011, 1.382032, 3.991503], [4.142011, 1.379968, 3.815095], [1.381989, 4.144032, 3.991503], [4.143989, 4.141968, 3.815095], [5.400092, -0.000296, 5.854949], [2.885908, 2.761704, 5.854949], [0.0, -0.0, -0.0], [2.762, 2.762, -0.0], [0.0, -0.0, 3.903299], [2.762, 2.762, 3.903299], [2.764419, -0.000317, 1.95165], [-0.002419, 2.761683, 1.95165], [2.759581, 0.000317, 5.854949], [0.002419, 2.762317, 5.854949]]}}], "superlattice": {"thicknesses_A": {"SrGeO₃": 20.5, "SrTiO₃": 25.4}, "atoms_held": [1, 3, 6, 8, 11, 14, 17, 20, 23, 26, 29, 31, 34, 36, 39, 42, 45, 48, 51, 53, 56, 59, 63, 66, 70, 73, 76, 79, 82, 85, 89, 92, 95, 98, 102, 105, 108, 111, 115, 118], "structure_before_relaxing_A": {"symbols": ["O", "O", "O", "O", "O", "O", "O", "O", "O", "O", "O", "O", "O", "O", "O", "O", "O", "O", "O", "O", "O", "O", "O", "O", "O", "O", "O", "O", "O", "O", "O", "O", "O", "Ge", "Ge", "Ge", "Ge", "Ge", "Ge", "Ge", "Ge", "Ge", "Ge", "Ge", "Sr", "Sr", "Sr", "Sr", "Sr", "Sr", "Sr", "Sr", "Sr", "Sr", "Sr", "O", "O", "O", "O", "O", "O", "O", "O", "O", "O", "O", "O", "O", "O", "O", "O", "O", "O", "O", "O", "O", "O", "O", "O", "O", "O", "O", "O", "O", "O", "O", "O", "O", "O", "O", "O", "O", "O", "O", "Ti", "Ti", "Ti", "Ti", "Ti", "Ti", "Ti", "Ti", "Ti", "Ti", "Ti", "Ti", "Ti", "Sr", "Sr", "Sr", "Sr", "Sr", "Sr", "Sr", "Sr", "Sr", "Sr", "Sr", "Sr", "Sr"], "cell": [[5.524, 0.0, 0.0], [0.0, 5.524, 0.0], [0.0, 0.0, 45.888602]], "positions": [[1.381008, 1.380993, 45.798394], [1.381008, 1.380993, 7.370577], [1.381008, 1.380993, 14.831362], [4.143008, 1.381007, 7.550992], [4.143008, 1.381007, 15.011777], [1.380992, 4.142993, 45.798394], [1.380992, 4.142993, 7.370577], [1.380992, 4.142993, 14.831362], [4.142992, 4.143007, 7.550992], [4.142992, 4.143007, 15.011777], [0.1378, 5.523996, 1.865196], [0.1378, 5.523996, 9.325981], [0.1378, 5.523996, 16.786766], [2.6242, 2.761996, 1.865196], [2.6242, 2.761996, 9.325981], [2.6242, 2.761996, 16.786766], [1.381008, 1.380993, 3.8206], [1.381008, 1.380993, 11.281385], [1.381008, 1.380993, 18.74217], [4.143008, 1.381007, 3.640185], [4.143008, 1.381007, 11.10097], [4.143008, 1.381007, 18.561755], [1.380992, 4.142993, 3.8206], [1.380992, 4.142993, 11.281385], [1.380992, 4.142993, 18.74217], [4.142992, 4.143007, 3.640185], [4.142992, 4.143007, 11.10097], [4.142992, 4.143007, 18.561755], [5.3862, 4e-06, 5.595589], [5.3862, 4e-06, 13.056374], [2.8998, 2.762004, 5.595589], [2.8998, 2.762004, 13.056374], [2.8998, 2.762004, 20.517159], [0.0, 0.0, 0.0], [0.0, 0.0, 7.460785], [0.0, 0.0, 14.92157], [2.762, 2.762, 7.460785], [2.762, 2.762, 14.92157], [0.0, 0.0, 3.730392], [0.0, 0.0, 11.191177], [0.0, 0.0, 18.651962], [2.762, 2.762, 3.730392], [2.762, 2.762, 11.191177], [2.762, 2.762, 18.651962], [2.754228, 5e-06, 1.865196], [2.754228, 5e-06, 9.325981], [2.754228, 5e-06, 16.786766], [0.007772, 2.762005, 1.865196], [0.007772, 2.762005, 9.325981], [0.007772, 2.762005, 16.786766], [2.769772, 5.523995, 5.595589], [2.769772, 5.523995, 13.056374], [5.516228, 2.761995, 5.595589], [5.516228, 2.761995, 13.056374], [5.516228, 2.761995, 20.517159], [1.380011, 1.382032, 22.380605], [1.380011, 1.382032, 30.187203], [1.380011, 1.382032, 37.993801], [4.142011, 1.379968, 22.557012], [4.142011, 1.379968, 30.36361], [4.142011, 1.379968, 38.170208], [4.142011, 1.379968, 0.088204], [1.381989, 4.144032, 22.380605], [1.381989, 4.144032, 30.187203], [1.381989, 4.144032, 37.993801], [4.143989, 4.141968, 22.557012], [4.143989, 4.141968, 30.36361], [4.143989, 4.141968, 38.170208], [4.143989, 4.141968, 0.088204], [0.123908, 0.000296, 24.420458], [0.123908, 0.000296, 32.227056], [0.123908, 0.000296, 40.033654], [2.638092, 2.762296, 24.420458], [2.638092, 2.762296, 32.227056], [2.638092, 2.762296, 40.033654], [1.380011, 1.382032, 26.460311], [1.380011, 1.382032, 34.266909], [1.380011, 1.382032, 42.073507], [4.142011, 1.379968, 26.283903], [4.142011, 1.379968, 34.090501], [4.142011, 1.379968, 41.897099], [1.381989, 4.144032, 26.460311], [1.381989, 4.144032, 34.266909], [1.381989, 4.144032, 42.073507], [4.143989, 4.141968, 26.283903], [4.143989, 4.141968, 34.090501], [4.143989, 4.141968, 41.897099], [5.400092, 5.523704, 20.517159], [5.400092, 5.523704, 28.323757], [5.400092, 5.523704, 36.130355], [5.400092, 5.523704, 43.936953], [2.885908, 2.761704, 28.323757], [2.885908, 2.761704, 36.130355], [2.885908, 2.761704, 43.936953], [0.0, 0.0, 22.468808], [0.0, 0.0, 30.275406], [0.0, 0.0, 38.082004], [2.762, 2.762, 22.468808], [2.762, 2.762, 30.275406], [2.762, 2.762, 38.082004], [2.762, 2.762, -0.0], [0.0, 0.0, 26.372107], [0.0, 0.0, 34.178705], [0.0, 0.0, 41.985303], [2.762, 2.762, 26.372107], [2.762, 2.762, 34.178705], [2.762, 2.762, 41.985303], [2.764419, 5.523683, 24.420458], [2.764419, 5.523683, 32.227056], [2.764419, 5.523683, 40.033654], [5.521581, 2.761683, 24.420458], [5.521581, 2.761683, 32.227056], [5.521581, 2.761683, 40.033654], [2.759581, 0.000317, 20.517159], [2.759581, 0.000317, 28.323757], [2.759581, 0.000317, 36.130355], [2.759581, 0.000317, 43.936953], [0.002419, 2.762317, 28.323757], [0.002419, 2.762317, 36.130355], [0.002419, 2.762317, 43.936953]]}, "structure_after_relaxing_A": {"symbols": ["O", "O", "O", "O", "O", "O", "O", "O", "O", "O", "O", "O", "O", "O", "O", "O", "O", "O", "O", "O", "O", "O", "O", "O", "O", "O", "O", "O", "O", "O", "O", "O", "O", "Ge", "Ge", "Ge", "Ge", "Ge", "Ge", "Ge", "Ge", "Ge", "Ge", "Ge", "Sr", "Sr", "Sr", "Sr", "Sr", "Sr", "Sr", "Sr", "Sr", "Sr", "Sr", "O", "O", "O", "O", "O", "O", "O", "O", "O", "O", "O", "O", "O", "O", "O", "O", "O", "O", "O", "O", "O", "O", "O", "O", "O", "O", "O", "O", "O", "O", "O", "O", "O", "O", "O", "O", "O", "O", "O", "Ti", "Ti", "Ti", "Ti", "Ti", "Ti", "Ti", "Ti", "Ti", "Ti", "Ti", "Ti", "Ti", "Sr", "Sr", "Sr", "Sr", "Sr", "Sr", "Sr", "Sr", "Sr", "Sr", "Sr", "Sr", "Sr"], "cell": [[5.524, 0.0, 0.0], [0.0, 5.524, 0.0], [0.0, 0.0, 45.888602]], "positions": [[1.358159, 1.359048, 45.774195], [1.381008, 1.380993, 7.370577], [1.381168, 1.38125, 14.835339], [4.143008, 1.381007, 7.550992], [4.143185, 1.381537, 15.01219], [1.35784, 4.166456, 45.774283], [1.380992, 4.142993, 7.370577], [1.380923, 4.143225, 14.835382], [4.142992, 4.143007, 7.550992], [4.142935, 4.143519, 15.012239], [0.108684, 5.524842, 1.853445], [0.1378, 5.523996, 9.325981], [0.1296, 5.524758, 16.788977], [2.675387, 2.762678, 1.895078], [2.6242, 2.761996, 9.325981], [2.632647, 2.762636, 16.788986], [1.378915, 1.379117, 3.801132], [1.381008, 1.380993, 11.281385], [1.381676, 1.381521, 18.741987], [4.14613, 1.378877, 3.64857], [4.143008, 1.381007, 11.10097], [4.143754, 1.382559, 18.583899], [1.378833, 4.145716, 3.801082], [1.380992, 4.142993, 11.281385], [1.380724, 4.143533, 18.741921], [4.146023, 4.146143, 3.648573], [4.142992, 4.143007, 11.10097], [4.142632, 4.14455, 18.583815], [5.394472, 0.000157, 5.596893], [5.3862, 4e-06, 13.056374], [2.891014, 2.762214, 5.59506], [2.8998, 2.762004, 13.056374], [2.861128, 2.763165, 20.505445], [-0.001256, 0.001002, -0.052137], [0.0, 0.0, 7.460785], [-0.000597, 0.000358, 14.922989], [2.762, 2.762, 7.460785], [2.762718, 2.762357, 14.923012], [-0.000491, 0.000474, 3.723333], [0.0, 0.0, 11.191177], [-0.002616, 0.00102, 18.654964], [2.762256, 2.762468, 3.738101], [2.762, 2.762, 11.191177], [2.764823, 2.76302, 18.654985], [2.757947, 0.000767, 1.868537], [2.754228, 5e-06, 9.325981], [2.753861, 0.000788, 16.79043], [0.007727, 2.762709, 1.86852], [0.007772, 2.762005, 9.325981], [0.008381, 2.762774, 16.790365], [2.769686, 5.524227, 5.594803], [2.769772, 5.523995, 13.056374], [5.517285, 2.762262, 5.59484], [5.516228, 2.761995, 13.056374], [5.522611, 2.763534, 20.519903], [1.377213, 1.386417, 22.4102], [1.380011, 1.382032, 30.187203], [1.384053, 1.377897, 37.99812], [4.139328, 1.378048, 22.548802], [4.142011, 1.379968, 30.36361], [4.146706, 1.384508, 38.16421], [4.166278, 1.35913, 0.005965], [1.385906, 4.148662, 22.410292], [1.381989, 4.144032, 30.187203], [1.37788, 4.140784, 37.998176], [4.1478, 4.139808, 22.548872], [4.143989, 4.141968, 30.36361], [4.14038, 4.146732, 38.164285], [4.165847, 4.167044, 0.006117], [0.106208, 0.000785, 24.414977], [0.123908, 0.000296, 32.227056], [0.107788, 0.0009, 40.039573], [2.656729, 2.762638, 24.414988], [2.638092, 2.762296, 32.227056], [2.653855, 2.762741, 40.028167], [1.389502, 1.373167, 26.450679], [1.380011, 1.382032, 34.266909], [1.379821, 1.384014, 42.046571], [4.151568, 1.389638, 26.289473], [4.142011, 1.379968, 34.090501], [4.141522, 1.380286, 41.907762], [1.373141, 4.135216, 26.450608], [1.381989, 4.144032, 34.266909], [1.383422, 4.145589, 42.046419], [4.135119, 4.151559, 26.289357], [4.143989, 4.141968, 34.090501], [4.14508, 4.142113, 41.9076], [5.425485, 5.525068, 20.505431], [5.405332, 5.52417, 28.321873], [5.400092, 5.523704, 36.130355], [5.432998, 5.524953, 43.953145], [2.881083, 2.76223, 28.321887], [2.885908, 2.761704, 36.130355], [2.850247, 2.763239, 43.9249], [0.003393, 0.00105, 22.470579], [0.0, 0.0, 30.275406], [-0.001564, 0.000481, 38.084011], [2.759357, 2.763019, 22.470554], [2.762, 2.762, 30.275406], [2.764201, 2.762463, 38.078553], [2.766806, 2.763045, -0.046532], [-0.00132, 0.000459, 26.370154], [0.0, 0.0, 34.178705], [0.002942, 0.001012, 41.992253], [2.764064, 2.762447, 26.370141], [2.762, 2.762, 34.178705], [2.75974, 2.763015, 41.970902], [2.763971, 5.525542, 24.412418], [2.764419, 5.523683, 32.227056], [2.763206, 5.525021, 40.035772], [5.52262, 2.76355, 24.41243], [5.521581, 2.761683, 32.227056], [5.523018, 2.763049, 40.035723], [2.763872, 0.001485, 20.519821], [2.759705, -0.000992, 28.320309], [2.759581, 0.000317, 36.130355], [2.760876, 0.001164, 43.933446], [0.002594, 2.761007, 28.320253], [0.002419, 2.762317, 36.130355], [-0.000266, 2.763163, 43.933321]]}}, "run_times": ["r²SCAN relaxation of a strained layer in the DFT code, 2 runs (20 atoms): 21 to 24 s each on 16 vCPUs (AMD EPYC).", "r²SCAN bands and permittivity of a strained layer in the DFT code (20 atoms): 182 s on 16 vCPUs (Intel Xeon).", "r²SCAN, HSE06, dielectric-dependent hybrid and spin–orbit levels of a strained layer in the DFT code, 2 runs (20 atoms): 81 to 83 s each on 16 vCPUs (AMD EPYC).", "r²SCAN relaxation of a strained layer in the DFT code, 2 runs (20 atoms): 23 to 38 s each on 16 vCPUs (AMD EPYC).", "r²SCAN bands and permittivity of a strained layer in the DFT code (20 atoms): 263 s on 16 vCPUs (AMD EPYC).", "r²SCAN relaxation of the superlattice (120 atoms): 118 s on 16 vCPUs (AMD EPYC)."]}